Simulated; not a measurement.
{"formula": "EuNi2V2O8", "space_group": "R-3", "property": "Mössbauer parameters", "of": {"nucleus": "151Eu"}, "method": {"name": "r²SCAN", "program": "dft", "known_error": "In our tests its isomer shifts missed 26 measured ones by 1.3 mm/s on average, of a range of 14."}, "notes": ["The parameters are for atoms at rest. Velocities are for the γ ray of 21.54 keV. They are calculated without the U, on the structure and in the magnetic order that r²SCAN+U gave. The coupling is eQVzz, for the ground level's tabulated quadrupole moment Q of +903 mb (Stone, IAEA, INDC(NDS)-0833, 2021).", "The isomer shift is against EuF₃, from the density at the nucleus by a straight line that is fitted to the measured shifts of 26 sites. It spreads the shifts of Eu(II) about half as widely again as they are measured. For Eu(III) it has held only in oxides and a fluoride. Beside Cl and Br, r²SCAN left that ion partly divalent, and its shift 4 mm/s too low. We haven't compared this nucleus's calculated couplings with measured ones.", "Spin–orbit coupling is left out, which can move the gradients at and beside Eu. In our tests it moved some heavy elements' by next to nothing, and Bi's in Bi₂Se₃ by over half.", "The gradients are those of the magnetic state, whose order, uneven filling of the orbitals or slight distortion can give a site a gradient or an asymmetry that the structure's symmetry forbids.", "The line was fitted to shifts from −13.6 to +0.8 mm/s, so one outside that range may be further off.", "The remaining notes are on the crystal's structure and ground state.", "r²SCAN can make the volume of a compound of divalent Eu 5% too small.", "r²SCAN puts europium's filled 4f states too high, so the real gap may be much wider than r²SCAN's.", "r²SCAN+U can choose the wrong magnetic order, or give one to a crystal that really has none."], "caution": "The crystal's structure or ground state is in some doubt; see the notes after the results.", "structure": {"cell": {"a": 4.989, "c": 21.195}, "sites": [["Eu", "3a", 0, 0, 0], ["Ni", "6c", 0, 0, 0.1711], ["V", "6c", 0, 0, 0.4196], ["O", "6c", 0, 0, 0.3414], ["O", "18f", 0.009, 0.3243, 0.1103]], "relaxed_in": "r²SCAN+U (U = 2.4 eV on Ni and 1 eV on V)", "starting_structure": "a calculated one from the Open Quantum Materials Database"}, "values": {"sites": {"Eu": {"isomer_shift_mm_per_s": -14.0, "quadrupole_coupling_mm_per_s": -4.66, "Vzz_1e21_V_per_m2": -3.71, "asymmetry": 0.0, "Vzz_axis": "along c"}}}, "ground_state": {"method": "r²SCAN+U", "program": "dft", "energy_above_hull_meV_per_atom": 56, "magnetic_order": "ferrimagnetic", "kind_of_order_is_decided_in_this_method": false}, "notes_on_the_results": {"notes": ["No hyperfine field is given, since in our tests at Eu and Gd its contact part was 3 to 8 times the whole measured field.", "The remaining notes are on the crystal's structure and ground state.", "The magnetic order is undecided, since the lowest states are too close to rank with confidence.", "The electrons with a U may settle in several states, and this is the lowest that a search found in this cell."]}, "run_times": {"this_property": ["r²SCAN single point (13 atoms, 75 k-points, spin-polarised): 4.5 min on 4 vCPUs (Intel Xeon).", "r²SCAN single point (13 atoms, 256 k-points, spin-polarised): 4.5 min on 16 vCPUs (Intel Xeon).", "r²SCAN single point with electric field gradients (13 atoms, 256 k-points, spin-polarised): 3.0 min on 16 vCPUs (Intel Xeon).", "Together these used 2.3 vCPU-hours."]}}